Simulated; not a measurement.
{"title": "Diffusion of Pd through Ni₂Si, by Ni vacancies", "series": ["Guests in Ni₂Si, on the Ni site", "Pd in silicides, on a metal's site"], "method": "Plane-wave PAW DFT in our DFT code, in a neutral periodic cell of the ideal crystal, of fixed size, at 0 K, with no zero-point energy or spin–orbit coupling. The learned potential PET-OMat-S 1.0 proposed starting structures, and gives none of the values. r²SCAN relaxed them with quicker settings: a 2×2×2 k-mesh, a smearing of 0.2 eV, coarser grids, larger cores for a host's late metals, and plane waves that fade out around 390 eV. r²SCAN's energies are single points at those structures, on a 7×7×6 mesh (interpolated from a coarser one) with that cutoff at 510 eV and a search for lower electronic and magnetic states, and are extrapolated from a smearing of 0.1 eV to none. PBEsol, RPBE and optB86b-vdW gave single points on the coarse mesh, with spin only where r²SCAN has moments and with those structures stretched to each one's own lattice, and take r²SCAN's correction for the mesh.", "search": "The potential found 47 forms and tried 120 paths between them. r²SCAN then made 40 relaxations, screened the saddles that could matter by single points, and made 23 climbing-image elastic bands, from bent starts. No saddle's vibrations were calculated. The search allows one vacancy, within 4.6 Å of the guest, and at most one host atom on a wrong site, so it leaves out clusters of vacancies. This is diffusion through the perfect lattice, while in a real film grain boundaries are often much faster.", "definitions": "The migration barrier is the highest saddle of the lowest path found on which the guest can travel without end, over the defect's lowest form. The pair has to travel as a whole, so the vacancy must also get round the guest, or leave it and come back. A binding energy is positive where the two attract. The activation energies are the highest saddle over the lone guest on its site, with and without the cost of making the vacancy, and hold at low temperature while few guests are paired. But where a vacancy costs less than the binding energy, most guests on these sites are paired in equilibrium, so the one with equilibrium vacancies counts from the pair, and equals the migration barrier. Clusters aren't allowed for. A guest that prefers another sort of site has to pay that difference too. A removed host atom goes to a reservoir at either of two limits. Each is where the host meets that pure element (face-centred cubic Ni; diamond-cubic Si) or, if that comes first, where the other element's vacancies cost nothing. Each method has its own limits, which are named as in r²SCAN. These are outer bounds, which ignore antisites, the host's other compounds and any that the guest would form. A relaxation volume is by how much the defect would swell the crystal at a fixed shape (which the bulk modulus also assumes), and directions are on the conventional cell's three axes.", "known_errors": "Against measurements, the main method's activation energies with equilibrium vacancies, taken at a pure element's chemical potential or midway between the two and not at these records' narrower limits, were 51% off on average (2.25 eV, and at worst 101% too high, for Mo in MoSi₂) for 10 cases in TiC, ZrC, NbC, NiAl, MoSi₂, TiSi₂, CoSi₂ and TiN, and 9 were too high. That misses our mark for the values. The other functionals erred alike. The cell's size and the search's limits explain a part. The rest, which wasn't tested, is probably that real samples are off stoichiometry, and diffuse by clusters of defects or along boundaries. So diffusion in a real film may be many decades faster. The barrier wasn't checked apart from the other terms. In tests, a final mesh 1.6 times as dense moved 9 barriers by 0.01 eV on average (0.4% of their size, and 0.03 eV at most), and 21 vacancies' formation energies by 0.03 eV on average (1.4% of their size, and 0.13 eV at most). Cells of twice the size moved 14 barriers by 0.09 eV on average (3.0% of their size, and 0.39 eV at most), and 12 vacancies' formation energies by 0.07 eV on average (2.3% of their size, and 0.29 eV at most). VASP in our DFT code's place moved 7 barriers by 0.01 eV on average (0.3% of their size, and 0.02 eV at most), and 4 vacancies' formation energies by 0.01 eV on average (0.3% of their size, and 0.02 eV at most). The search can miss a lower path or form. Of 53 routes that a test searched again, twice as hard and with other potentials, 4 ended with a saddle or a resting form over 0.1 eV lower, and 2 with one that much higher, by up to 23% of the barrier. Binding energies are less sure in proportion. The denser mesh moved 7 of them by 0.03 eV on average (9% of their size, and 0.06 eV at most), and the larger cells moved 10 by 0.04 eV (10%, and 0.14 eV at most).", "host": {"name": "Ni₂Si", "structure": "Co₂Si type", "space_group": "Pnma (62)", "r²SCAN lattice constants, Å": [4.93, 3.698, 7.01], "r²SCAN bulk modulus, GPa": 219, "supercell": "96 sites, at least 10.19 Å from their images", "formation energy, eV per atom": {"r²SCAN": -0.53, "PBEsol": -0.62, "RPBE": -0.51, "optB86b-vdW": -0.54}, "r²SCAN mean Bader charges, e": {"Ni": -0.28, "Si": 0.56}, "r²SCAN chemical potentials, in eV from the pure elements'": {"Ni-rich": {"Ni": 0.0, "Si": -1.58}, "Si-rich": {"Ni": -0.79, "Si": 0.0}}}, "values": {"migration barrier, eV": {"r²SCAN": 1.46, "PBEsol": 1.37, "RPBE": 1.23, "optB86b-vdW": 1.32}, "vacancy's formation energy, eV": {"against pure Ni": {"r²SCAN": 1.15, "PBEsol": 1.26, "RPBE": 1.13, "optB86b-vdW": 1.16}, "Ni-rich": {"r²SCAN": 1.15, "PBEsol": 1.26, "RPBE": 1.13, "optB86b-vdW": 1.16}, "Si-rich": {"r²SCAN": 0.36, "PBEsol": 0.32, "RPBE": 0.36, "optB86b-vdW": 0.36}}, "activation energy with equilibrium vacancies, eV": {"Ni-rich": {"r²SCAN": 2.43, "PBEsol": 2.51, "RPBE": 2.23, "optB86b-vdW": 2.38}, "Si-rich": {"r²SCAN": 1.64, "PBEsol": 1.58, "RPBE": 1.46, "optB86b-vdW": 1.58}}, "binding energy of the lowest pair, eV": {"r²SCAN": 0.18, "PBEsol": 0.11, "RPBE": 0.13, "optB86b-vdW": 0.1}, "activation energy at a fixed concentration of vacancies, eV": {"r²SCAN": 1.28, "PBEsol": 1.25, "RPBE": 1.1, "optB86b-vdW": 1.22}, "the path's highest hop that moves the guest": {"in which": "the guest moves 2.33 Å", "its top over the lowest pair, eV": {"r²SCAN": 0.92, "PBEsol": 0.92, "RPBE": 0.76, "optB86b-vdW": 0.84}}, "directions": "That barrier is for travel along [0 1 0] or any equivalent. A vacancy that goes further than 4.6 Å from the guest wasn't tried, and might open more directions at that barrier.", "migration barrier within the (1 0 0) plane or any equivalent (an upper bound), eV": {"r²SCAN": 1.49, "PBEsol": 1.37, "RPBE": 1.31, "optB86b-vdW": 1.35}, "migration barrier in all three dimensions (an upper bound), eV": {"r²SCAN": 1.66, "PBEsol": 1.63, "RPBE": 1.44, "optB86b-vdW": 1.52}, "agreement": "r²SCAN, PBEsol, RPBE and optB86b-vdW put the migration barrier from 1.23 to 1.46 eV, a spread of 16% of r²SCAN's value."}, "rates": {"about": "Each is log₁₀ of a rate in s⁻¹, as ν exp(−E/kT) with that functional's energy. ν is 3.8 THz, the frequency in a sine-shaped well of the limiting hop's r²SCAN height, length and mass. That leaves out the entropy and the number of equivalent hops, which can add two or more decades, and an error of 0.1 eV is 0.75 decades at 400 °C.", "one pair's passages over the highest saddle": {"100 °C": {"r²SCAN": -7.1, "PBEsol": -5.9, "RPBE": -4.0, "optB86b-vdW": -5.2}, "400 °C": {"r²SCAN": 1.7, "PBEsol": 2.3, "RPBE": 3.4, "optB86b-vdW": 2.7}, "800 °C": {"r²SCAN": 5.7, "PBEsol": 6.2, "RPBE": 6.8, "optB86b-vdW": 6.4}}}, "the lowest form, in r²SCAN": {"form": "The guest is on a site of Ni, 0.09 Å from its centre. Empty site: Ni (2.5 Å from the guest).", "guest's nearest atoms' distances, Å": {"Si": [2.38, 2.38, 2.48, 2.65, 2.65], "Ni": [2.62, 2.62, 2.63, 2.63, 2.67, 2.7, 2.7]}, "guest's Bader charge, e": -0.55, "guest's Bader volume, Å³": 15.3, "guest's moment, μB": 0.0, "relaxation volume, Å³": 1.8, "atoms around the guest (x y z from it, Å)": "Si -1.33 1.89 -0.59; Si -1.33 -1.89 -0.59; Si 1.01 0.00 -2.26; Ni 1.56 -1.86 -0.98; Ni 1.56 1.86 -0.98; Ni -1.92 0.00 -1.80; Ni 0.72 0.00 2.53; Si 1.32 -1.87 1.32; Si 1.32 1.87 1.32; Ni 2.58 0.00 0.68; Ni -1.00 1.85 1.69; Ni -0.99 -1.85 1.69; Si -1.56 0.00 2.90; Ni -0.36 -1.80 -2.78; Ni -0.36 1.80 -2.78"}, "the highest saddle, in r²SCAN": {"on a hop in which": "an atom of Ni moves 2.59 Å", "that atom's nearest atoms' distances, Å": {"Si": [2.15, 2.18, 2.2], "Ni": [2.52, 2.62, 2.65, 2.7]}, "guest's nearest atoms' distances, Å": {"Si": [2.31, 2.35, 2.37, 2.42, 2.76], "Ni": [2.61, 2.62, 2.63, 2.63, 2.64, 2.66, 2.78, 2.79]}, "guest's Bader charge, e": -0.91, "guest's Bader volume, Å³": 15.1, "guest's moment, μB": 0.0, "relaxation volume, Å³": 4.6, "atoms around the guest (x y z from it, Å)": "Si 0.20 -0.09 2.30; Si 0.65 1.90 -1.21; Si 0.59 -1.92 -1.26; Si -2.38 -0.01 0.43; Ni -0.59 -0.05 -2.54; Ni -1.68 1.86 -0.77; Ni 1.46 -1.89 1.08; Ni 1.88 -0.02 -1.83; Ni 1.44 1.85 1.21; Ni -1.70 -1.89 -0.78; Si 2.72 0.00 0.48; Ni -1.05 -1.92 1.73; Ni -1.04 1.85 1.82"}, "path": {"about": "Energies here are r²SCAN's with the quicker settings, over form A, which is the lowest with the final ones. These hops can be repeated without end, and each round advances the guest by 3.7 Å along [0 1 0] on average.", "forms": {"A": {"energy, eV": 0.0, "form": "The guest is on a site of Ni, 0.09 Å from its centre. Empty site: Ni (2.5 Å from the guest)."}, "B": {"energy, eV": 0.05, "form": "The guest is on a site of Ni, 0.13 Å from its centre. Empty site: Ni (2.4 Å from the guest)."}, "C": {"energy, eV": 0.24, "form": "The guest is on a site of Ni, 0.1 Å from its centre. Empty site: Ni (2.4 Å from the guest)."}, "D": {"energy, eV": 0.27, "form": "The guest is on a site of Ni, 0.08 Å from its centre. Empty site: Ni (4.0 Å from the guest)."}, "E": {"energy, eV": 0.31, "form": "The guest is on a site of Ni, 0.06 Å from its centre. Empty site: Ni (4.5 Å from the guest)."}, "F": {"energy, eV": 0.21, "form": "The guest is on a site of Ni, 0.06 Å from its centre. Empty site: Ni (3.7 Å from the guest)."}, "G": {"energy, eV": 0.15, "form": "The guest is on a site of Ni, 0.05 Å from its centre. Empty site: Ni (4.5 Å from the guest)."}, "H": {"energy, eV": 0.16, "form": "The guest is on a site of Ni, 0.07 Å from its centre. Empty site: Ni (4.5 Å from the guest)."}, "I": {"energy, eV": 0.08, "form": "The guest is on a site of Ni, 0.12 Å from its centre. Empty site: Ni (2.4 Å from the guest)."}}, "hops": [{"from": "B", "to": "C", "in which": "the guest moves 2.33 Å", "top, eV": 0.87}, {"from": "C", "to": "D", "in which": "an atom of Ni moves 2.32 Å", "top, eV": 1.31}, {"from": "D", "to": "E", "in which": "an atom of Ni moves 2.59 Å", "top, eV": 1.42}, {"from": "E", "to": "D", "in which": "an atom of Ni moves 2.59 Å", "top, eV": 1.42}, {"from": "D", "to": "C", "in which": "an atom of Ni moves 2.32 Å", "top, eV": 1.31}, {"from": "C", "to": "B", "in which": "the guest moves 2.33 Å", "top, eV": 0.87}, {"from": "B", "to": "F", "in which": "an atom of Ni moves 2.52 Å", "top, eV": 0.94}, {"from": "F", "to": "G", "in which": "an atom of Ni moves 2.38 Å", "top, eV": 1.31}, {"from": "G", "to": "H", "in which": "an atom of Ni moves 2.53 Å", "top, eV": 1.12}, {"from": "H", "to": "I", "in which": "an atom of Ni moves 2.49 Å", "top, eV": 1.05}, {"from": "I", "to": "H", "in which": "an atom of Ni moves 2.49 Å", "top, eV": 1.05}, {"from": "H", "to": "G", "in which": "an atom of Ni moves 2.53 Å", "top, eV": 1.12}, {"from": "G", "to": "F", "in which": "an atom of Ni moves 2.38 Å", "top, eV": 1.31}, {"from": "F", "to": "B", "in which": "an atom of Ni moves 2.52 Å", "top, eV": 0.94}]}, "run_times": ["r²SCAN relaxation of the perfect supercell, in our DFT code (96 atoms): 31 s on 16 vCPUs (AMD EPYC).", "r²SCAN single points at the full cutoff, on the fine mesh with a search for lower electronic states, and on the coarse mesh, in our DFT code, 17 runs (95 to 96 atoms): 29 to 45 s each on one H100.", "single points in PBEsol, RPBE, optB86b-vdW, in our DFT code, 4 runs (95 to 96 atoms): 11 to 86 s each on one H100.", "relaxations of a reference crystal or molecule in each functional, in our DFT code, 8 runs (1 to 12 atoms): 6 to 52 s each on 8 vCPUs (AMD EPYC, Intel Xeon).", "a search for forms and paths with the learned potential PET-OMat-S 1.0, which only proposes structures (95 atoms): 567 s on 8 vCPUs (AMD EPYC).", "a stretch of the search for the lowest path, which is many r²SCAN relaxations and elastic bands, in our DFT code (95 atoms): 322 s on one H100.", "a search for single sites' forms with the learned potential PET-OMat-S 1.0, which only proposes structures, 2 runs (95 to 96 atoms): 75 to 501 s each on 4 vCPUs (AMD EPYC).", "r²SCAN relaxations of one site, in our DFT code, 2 runs (95 to 96 atoms): 104 to 171 s each on 8 vCPUs (AMD EPYC, AMD EPYC 9755)."]}